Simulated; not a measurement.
{"formula": "CoIr2", "space_group": "P-3m1", "property": "optical response and colour of a metal", "method": {"name": "r²SCAN", "program": "dft", "known_error": "In our tests on 21 metals, its reflectance near 633 nm missed the measured one by 4 percentage points in the median, but by 19 to 28 in copper, TiN and AuAl₂, and in an earlier test by 38 in VN."}, "notes": ["The spectrum is that of independent particles, without local fields or spin–orbit coupling. The free electrons' damping isn't calculated, but taken as 0.1 eV. The transitions between bands are smeared by 0.1 eV, and their lifetimes, which would smooth peaks and dips, are left out.", "A reflectance is a flat surface's at normal incidence, and the colour is that of its mirror reflection in daylight. They and ε are means over polarisations. The film is free-standing and has that mean ε, and the sunlight is AM1.5G. The sphere is far smaller than the wavelength, and a value for a range is a mean over photon energy.", "These are the figures of the magnetic order that is given, and can change much with that order. The plasma energy and colour can be far off if the moments are false.", "The lowest plasmon is taken as the first energy at which ε₁ rises through zero with an ε₂ under 2, or under 5 if that zero is sharp.", "The remaining notes are on the crystal's structure and ground state.", "r²SCAN puts the magnetic metals Cr, Fe and Co too low in energy beside many of their compounds, so one that has been made can seem unstable, most of all where that element is among its competing phases.", "r²SCAN can give a metal moments that are too large, or that the real one lacks, and can choose the wrong order."], "values": {"unscreened_plasma_energy_of_free_electrons_eV": 6.79, "least_unscreened_plasma_energy_over_polarisations_eV": 4.36, "polarisation_of_plasmon_and_onset": "across c", "lowest_plasmon_eV": null, "interband_onset_eV": null, "reflectance_percent": {"450 nm": 69, "550 nm": 72, "633 nm": 78, "650 nm": 79}, "permittivity_at_633_nm": {"ε1": -27, "ε2": 28}, "interband_ε2": {"0.5 eV": 157, "0.75 eV": 125, "1 eV": 78, "1.25 eV": 58, "1.5 eV": 52, "2 eV": 27, "3 eV": 17, "5 eV": 6.5}, "plasmonic_quality_−ε1/ε2_at_633_nm": 0.94, "colour_CIELAB": {"L*": 88, "a*": 3, "b*": 3, "C*": 4}, "sunlight_absorbed_by_an_opaque_piece_percent": 22, "daylight_through_a_10_nm_film_percent": 14, "width_of_hyperbolic_range_eV": 0.0, "absorption_of_a_small_sphere_in_water_um2_per_um3": {"400 to 700 nm": 9.2, "700 to 1350 nm": 1.8}, "mean_interband_ε2_from_800_to_2500_nm": 88}, "structure": {"cell": {"a": 2.677, "c": 6.416}, "sites": [["Co", "1a", 0, 0, 0], ["Ir", "2d", "1/3", "2/3", 0.3224]], "relaxed_in": "r²SCAN", "starting_structure": "a calculated one from the Alexandria database"}, "ground_state": {"method": "r²SCAN", "program": "dft", "energy_above_hull_meV_per_atom": 38, "magnetic_order": "antiferromagnetic"}, "notes_on_the_results": {"notes": ["The free electrons' plasma energy is 6.79 eV (7.7 across c and 4.4 along c). The plasmon is given for light polarised across c, where the crystal conducts best. That polarisation's ε₁ first rises through zero at 7.81 eV, but with an ε₂ of 3.5 that is too damped to count as a plasmon. With such a loss a zero counts only if its width is under a fifth of its energy, and this one's width is 5.81 eV. That polarisation has no plasmon up to 24 eV.", "For light polarised across c, the ε₂ of the transitions between bands is already over 1 at 0.3 eV, the lowest energy that is looked at, so no onset is given.", "At 633 nm, depending on the polarisation, it reflects 79% across c and 76% along c, a contrast of 3 points.", "The absorption of a small sphere of it in water has no strong, clear peak between 0.5 and 5 eV, but rises to 72 μm² per μm³ by 5 eV. The sphere's plasmon needs ε₁ near −3.5 and a small ε₂.", "From 7.82 eV to 8 eV, the highest that is looked at, ε₁ is negative for one polarisation and positive for another. But to count as hyperbolic it has to be larger in size than ε₂ in both, and no such range is 0.05 eV wide. Within that stretch it comes nearest at 7.99 eV, where ε is 0.17 + 3.7i across c and −0.22 + 3.9i along c."]}, "run_times": {"this_property": ["r²SCAN single point with independent-particle optics (6 atoms, 1,296 k-points, 112 bands, k·p interpolation between the k-points, spin-polarised): 3.0 min on 4 vCPUs (AMD EPYC)."]}}